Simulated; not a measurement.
{"material": "amorphous Ge₁₄Se₄₈Te₃₈", "nominal_atomic_percent": {"Ge": 14.0, "Se": 48.0, "Te": 38.0}, "how_its_cells_were_made": "A learned potential (a NEP) cooled 6 melts of about 100 atoms (starting temperature 1200 K) at 0.7 K/ps, under 0.3 GPa, and another, PET-MAD, annealed them. VASP, in r²SCAN+rVV10 without spin, then relaxed each glass's atoms and volume at 0 K. The melts were cooled under a load, which was chosen to bring six trial glasses near their measured densities. So fast a quench leaves more disorder than a real glass has, and the composition may really crystallise or unmix.", "cell": "Number 1 of 6. One cell's values scatter about the glass's.", "atoms_in_the_cell": {"Ge": 14, "Se": 48, "Te": 38}, "structure": {"method": "A learned potential's quench, last relaxed in r²SCAN+rVV10 by our DFT code.", "cubic_cell_side_angstrom": 14.873, "positions_angstrom": {"Ge": [[6.29, 9.76, 0.4], [8.37, 8.62, 8.63], [10.49, 5.89, 2.7], [13.31, 5.44, 10.88], [4.48, 11.66, 12.81], [9.82, 1.12, 8.62], [2.08, 12.76, 11.16], [6.29, 1.16, 7.7], [6.65, 12.84, 6.09], [11.46, 7.82, 10.18], [12.71, 1.99, 10.66], [1.17, 4.1, 4.79], [13.27, 6.12, 4.78], [7.22, 7.36, 2.89]], "Se": [[8.9, 0.9, 1.13], [10.71, 8.73, 8.1], [11.9, 4.38, 3.88], [13.55, 5.79, 7.08], [7.89, 6.56, 9.62], [0.82, 2.42, 3.14], [2.12, 11.64, 13.28], [1.21, 0.11, 11.42], [14.71, 3.65, 6.7], [1.38, 9.23, 6.27], [10.02, 13.09, 3.58], [10.44, 14.63, 6.73], [6.78, 13.79, 8.27], [4.95, 0.99, 2.28], [8.02, 2.65, 8.36], [13.9, 13.8, 3.24], [12.4, 2.7, 0.78], [12.65, 10.64, 14.02], [8.56, 3.34, 12.18], [4.46, 9.36, 1.87], [13.89, 14.72, 10.23], [5.92, 9.19, 3.74], [3.52, 3.95, 5.41], [3.81, 0.26, 12.84], [4.65, 11.7, 5.64], [7.24, 14.56, 4.52], [0.65, 6.23, 3.93], [7.3, 11.83, 1.0], [9.16, 7.16, 4.24], [11.71, 2.55, 8.54], [5.88, 5.41, 3.04], [5.83, 1.37, 5.37], [8.43, 11.26, 5.88], [13.84, 7.71, 10.3], [5.86, 9.74, 12.95], [9.19, 4.61, 1.18], [12.52, 8.26, 4.28], [14.61, 3.57, 10.26], [11.0, 5.47, 10.26], [10.48, 8.96, 12.06], [7.77, 7.92, 0.63], [4.44, 12.56, 10.62], [2.41, 8.99, 11.23], [7.61, 10.45, 9.92], [13.48, 5.11, 13.24], [1.14, 1.07, 6.21], [5.53, 5.88, 11.68], [6.98, 8.54, 6.7]], "Te": [[1.56, 11.56, 8.93], [5.39, 13.57, 14.39], [3.83, 7.81, 9.41], [3.05, 14.15, 2.61], [11.91, 7.53, 1.23], [2.03, 7.02, 7.46], [2.11, 1.66, 14.3], [0.41, 7.83, 14.75], [13.28, 1.66, 13.6], [3.56, 4.2, 11.79], [4.31, 6.34, 5.02], [4.37, 2.88, 0.54], [10.7, 10.89, 2.52], [8.0, 2.78, 2.56], [9.85, 11.2, 10.96], [11.14, 0.19, 2.29], [11.22, 6.21, 13.76], [2.78, 7.6, 13.4], [6.23, 6.16, 7.49], [7.3, 5.2, 13.39], [6.49, 1.8, 12.12], [7.74, 14.2, 12.43], [14.25, 11.94, 0.69], [0.62, 9.74, 1.84], [13.75, 0.32, 5.44], [13.7, 11.61, 8.59], [3.55, 3.95, 9.04], [9.77, 11.33, 14.86], [13.72, 9.35, 6.54], [3.94, 1.26, 8.79], [13.76, 12.32, 5.64], [10.07, 12.29, 7.6], [13.03, 12.42, 12.03], [10.18, 14.83, 10.91], [2.94, 5.16, 1.33], [11.89, 14.16, 14.01], [0.43, 3.92, 1.1], [2.98, 13.72, 5.3]]}}, "density": {"method": "The volume that VASP's r²SCAN+rVV10 gave after the learned potential's quench.", "known_error": "It was about 4% under the measured density in 32 chalcogenide glasses and films.", "g_per_cm3": 4.87}, "thermal_conductivity": {"method": "Calculated by the harmonic theory of Allen and Feldman, in r²SCAN+rVV10 without spin, by our plane-wave PAW DFT code. That relaxed the cell's atoms again at its volume, to 0.003 eV/Å, and found its force constants by perturbation theory, at 300 eV and Γ. They were interpolated to 4×4×4 wavevectors. The long-ranged forces of the Born charges are left out in this cell, where the filled and empty levels at that k-point, which may be a defect's, lie within 0.5 eV, and the levels there are smeared by 0.05 eV. A mode's diffusivity sums its couplings to the others by the heat flux, and we gave that sum's delta function a Gaussian's standard deviation of 0.31 meV, which is four spacings of the lower half of the modes. The modes have Bose–Einstein statistics, and the structure is frozen at every temperature. Anharmonicity, the long free paths of sound waves, any electrons' heat and a film's interfaces are left out.", "known_error": "It usually reads low, and it failed its check on changes. For about 35 chalcogenide glasses and films at room temperature, it gave a median of about 0.75 of the measured value, and 0.6 to 1.15 for eight in ten. Most bulk selenides read about 0.7, as did Ge₂Sb₂Te₅, the best-measured film, while one laboratory's films and two Te-rich glasses mostly read high. It followed the changes among bulk Ge–Ga–Se glasses, but among like tellurides it did worse than assuming none. Other temperatures are unchecked, and many such glasses soften or crystallise below 600 K.", "at_300_k_w_per_m_k": 0.126, "along_x_y_and_z_at_300_k_w_per_m_k": [0.125, 0.127, 0.126], "by_temperature_w_per_m_k": {"100 K": 0.118, "150 K": 0.123, "200 K": 0.125, "250 K": 0.126, "300 K": 0.126, "400 K": 0.127, "500 K": 0.127, "600 K": 0.127}}, "run_times": ["r²SCAN+rVV10 relaxation, perturbation theory and Allen–Feldman sums in our DFT code (100 atoms): 3,023 s on 16 vCPUs (AMD EPYC)."]}